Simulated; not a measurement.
{"series": "Fe in the voids of amorphous equal alloys of Zr", "what_changes": "the other metal", "about": "These values are gathered from the members' own records, and the series may have further members that aren't given here. A pair of members is compared in the methods that have both. The methods disagree on it if two put it in opposite orders, each by more than any stated margin, and it's otherwise too close to tell if one is within that margin. Signs are counted likewise. A percentage is null where the mean size is within the margin. Agreement between methods doesn't show that they're right.", "quantities": [{"quantity": "the mean solution energy of an extra atom that was put into a void, against its element, in eV", "methods_and_checks": ["Plane-wave PAW DFT, on paths that a learned potential proposed, in cells of 100 to 120 atoms that learned potentials quenched. The other methods are single points on them, and PBEsol's and RPBE's are scaled to their own volumes. This missed its check. In 16 scored cases in glasses of metals alone, the main method's mean barrier was on average 48% from the measured activation energy of diffusion (Hahn et al., 1987; Dörner and Mehrer, 1991; Sharma et al., 1994; Faupel et al., 2003; Rigoni et al., 2024), and too low in all, where our mark was 20%. So these single hops' barriers and rates shouldn't be taken for those of long-range diffusion. Changes between guests in one glass were off by a mean of 0.18 eV, or 65% of their measured size, and 8 of the 8 over 0.3 eV had the right sign. Ag's mean barrier in CuZr was 32% over a doubtful measurement that we had set aside beforehand. No solution energy was checked. Sites differ, so in nitrides and carbides a case's mean solution energy has a standard error of about 0.24 eV (34% of its typical size), and its mean barrier one of 0.23 eV (18%). In other hosts those are 0.16 eV (26%) and 0.18 eV (16%)."], "members": [{"member": "amorphous Ni₅₀Zr₅₀"}, {"member": "amorphous Cu₅₀Zr₅₀"}, {"member": "amorphous Ru₅₀Zr₅₀"}]}, {"quantity": "the mean barrier of the lowest single hop that was found from where it came to rest, in eV", "methods_and_checks": ["Plane-wave PAW DFT, on paths that a learned potential proposed, in cells of 100 to 120 atoms that learned potentials quenched. The other methods are single points on them, and PBEsol's and RPBE's are scaled to their own volumes. This missed its check. In 16 scored cases in glasses of metals alone, the main method's mean barrier was on average 48% from the measured activation energy of diffusion (Hahn et al., 1987; Dörner and Mehrer, 1991; Sharma et al., 1994; Faupel et al., 2003; Rigoni et al., 2024), and too low in all, where our mark was 20%. So these single hops' barriers and rates shouldn't be taken for those of long-range diffusion. Changes between guests in one glass were off by a mean of 0.18 eV, or 65% of their measured size, and 8 of the 8 over 0.3 eV had the right sign. Ag's mean barrier in CuZr was 32% over a doubtful measurement that we had set aside beforehand. No solution energy was checked. Sites differ, so in nitrides and carbides a case's mean solution energy has a standard error of about 0.24 eV (34% of its typical size), and its mean barrier one of 0.23 eV (18%). In other hosts those are 0.16 eV (26%) and 0.18 eV (16%)."], "members": [{"member": "amorphous Ni₅₀Zr₅₀"}, {"member": "amorphous Cu₅₀Zr₅₀"}, {"member": "amorphous Ru₅₀Zr₅₀"}]}, {"quantity": "the mean energy at that hop's top, against the guest's element, in eV", "methods_and_checks": ["Plane-wave PAW DFT, on paths that a learned potential proposed, in cells of 100 to 120 atoms that learned potentials quenched. The other methods are single points on them, and PBEsol's and RPBE's are scaled to their own volumes. This missed its check. In 16 scored cases in glasses of metals alone, the main method's mean barrier was on average 48% from the measured activation energy of diffusion (Hahn et al., 1987; Dörner and Mehrer, 1991; Sharma et al., 1994; Faupel et al., 2003; Rigoni et al., 2024), and too low in all, where our mark was 20%. So these single hops' barriers and rates shouldn't be taken for those of long-range diffusion. Changes between guests in one glass were off by a mean of 0.18 eV, or 65% of their measured size, and 8 of the 8 over 0.3 eV had the right sign. Ag's mean barrier in CuZr was 32% over a doubtful measurement that we had set aside beforehand. No solution energy was checked. Sites differ, so in nitrides and carbides a case's mean solution energy has a standard error of about 0.24 eV (34% of its typical size), and its mean barrier one of 0.23 eV (18%). In other hosts those are 0.16 eV (26%) and 0.18 eV (16%)."], "members": [{"member": "amorphous Ni₅₀Zr₅₀"}, {"member": "amorphous Cu₅₀Zr₅₀"}, {"member": "amorphous Ru₅₀Zr₅₀"}]}]}